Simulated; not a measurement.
{"compound": "Hf(C6H10NO2)2(OtBu)2", "formula": "C20H38HfN2O6", "g_per_mol": 581.0, "ligands_with_charges_guessed_from_their_bond_lengths": {"C6H10NO2": "CC([O-])=CC(=O)N(C)C, bound by 2 O in the start", "OtBu": "CC(C)(C)[O-], bound by 1 O in the start"}, "crystal": "This packing is hypothetical. The start is the measured structure of Ti(C6H10NO2)2(OtBu)2 (at 230 K, Gornshtein et al., 2007, doi:10.1021/om060723c; COD 4072500), with its Ti replaced by Hf. A real crystal of the compound, if there is one, may pack or join in another way, which would probably make it less volatile. As it's used here, it's in C2/c and is made of molecules, with 2 C20H38HfN2O6 in a primitive cell.", "method": "Plane-wave PAW DFT in VASP 6.6.1, at 520 eV, without spin–orbit coupling. rev-vdW-DF2 relaxed the crystal, with its cell and in its starting symmetry unless a mode at Γ proved clearly unstable, and the free molecule. r²SCAN-D4, r²SCAN+rVV10 and, in all but the dearest crystals, PBE0-D4 are single points on those structures. The compound is taken to stay this crystal and to evaporate whole: melting, other crystal forms, the loss of a ligand and decomposition weren't calculated, so a value doesn't show that it can be sublimed. Each molecule is in a cube that keeps it over 9 Å from its images, with a dipole correction. The crystal's k-mesh is 2×2×1 for its energies, in a primitive cell of 9.1×9.1×17.0 Å, and repeats over at least 10.5 Å for its relaxation. PBE0's exact exchange is cut off at 7 Å in both phases. No larger or smaller molecule was tried in the vapour. Every method shares rev-vdW-DF2's harmonic vibrations. The crystal has no thermal expansion or disorder, which overstates the entropy of sublimation and the pressure. The gas is ideal, with one conformer and any mirror image. Above its melting point the real pressure is the liquid's, which is lower. The vibrations come from finite differences, of 0.007 Å in the gas and 0.007 Å in the crystal, in a cell of 402 atoms at one k-point, with Phonopy and no dipole–dipole correction. Imaginary modes count as real, and none as under 8 cm⁻¹. By our own approximation, each group that can turn has a weak further spring, so that its entropy tends to a free rotor's and doesn't grow without limit.", "known_errors": ["In a check against measurements, rev-vdW-DF2 met our marks for enthalpies and temperatures, but missed our mark for changes between like compounds. They're mostly halides, carbonyls, cyclopentadienyls and β-diketonates, with no amide or alkoxide. Some vibrations, single points and gases' shapes were redone after its first scores.", "On 69 measured crystals the enthalpy's mean error was 13% in rev-vdW-DF2, 13% in r²SCAN-D4, 19% in r²SCAN+rVV10 and 11% in PBE0-D4, with biases of +8%, +3%, +17% and +3%. Part of that is the measurements', as two of one compound differ by 13% on average, in the 39 that have several. In rev-vdW-DF2 the change between 92 like pairs was off by 14 kJ/mol (81% of its mean size), with the right sign in 40 of the 53 changes of 10 kJ/mol or more.", "On 29, the kelvins at which a measured pressure is reached were off by 8%, 12%, 8% and 12%, in that order of methods, and the pressures by a mean 1.0, 1.6, 1.0 and 1.7 powers of ten. For the 16 metal-organics, hypothetical packings included, log10 of the calculated pressure over the measured one averaged +1.2, +1.9, +0.1 and +2.4, and 9 M(acac)3's entropies of sublimation were 12 to 20% too high, which r²SCAN+rVV10's high enthalpies offset.", "Hypothetical packings were off by 24% in 25 enthalpies and 15% in 6 temperatures, in rev-vdW-DF2. The worst temperature, ZrBr4's, was off by -44%.", "A second DFT program, our DFT code, repeated 44 early crystals' static energies on the same structures. It differed by a mean 1.5% in r²SCAN+rVV10, but was always lower in rev-vdW-DF2: by 4 to 7% for compounds with carbon, and by up to 18% for halides.", "In small crystals, 680 eV (six tested) or finer grids (five) moved the static energies by 0.6% at most. Another 3 Å on the least vacuum and the mesh's least repeat (eleven) moved them by up to 0.3%, or 2% in SbI3. A larger cell for the vibrations moved six crystals' entropies by up to 1.6%, and their lowest optical modes by up to 7%, but in 39 whose first cell had forces of over 0.04 eV/Å it moved the entropy by up to 6%, and in 17 of those a low mode by 10 to 58%. ", "For a random 30 early molecules of over 35 atoms, a longer search of the gas's shapes, from another seed, gained at most 0.6 kJ/mol (0.3% of the static energy). "], "spin": {"net_unpaired_electrons": "0", "about": "No other spin of the crystal's own molecule was calculated."}, "sublimation": [{"change": "Hf(C6H10NO2)2(OtBu)2, crystal → Hf(C6H10NO2)2(OtBu)2, gas", "static_energy_kJ_per_mol": {"rev-vdW-DF2": 158.1, "r²SCAN-D4": 141.9, "r²SCAN+rVV10": 165.3, "PBE0-D4": 133.1, "range": "32.2 kJ/mol, 22% of their mean size"}, "enthalpy_at_298_K_kJ_per_mol": {"rev-vdW-DF2": 153.3, "r²SCAN-D4": 137.1, "r²SCAN+rVV10": 160.4, "PBE0-D4": 128.2, "range": "32.2 kJ/mol, 22% of their mean size"}, "entropy_at_298_K_and_1_bar_J_per_mol_K": 321, "zero_point_change_kJ_per_mol": -5.9}], "vapour_pressure_over_the_crystal": {"°C": [25, 75, 125, 175], "log10_Pa": {"r²SCAN-D4": [-2.3, 1.2, 3.7, 5.7], "r²SCAN+rVV10": [-6.4, -2.3, 0.7, 3.0], "PBE0-D4": [-0.7, 2.5, 4.9, 6.7]}, "K_at_which_it_is_133_Pa_(1_Torr)": {"rev-vdW-DF2": 409, "r²SCAN-D4": 365, "r²SCAN+rVV10": 428, "PBE0-D4": 342, "range": "86 K, 22% of their mean size"}}, "parts_of_the_first_static_energy_kJ_per_mol": {"parting_the_rigid_molecules_in_rev-vdW-DF2": 168.9, "their_relaxing_in_the_gas_in_rev-vdW-DF2": -10.7, "the_D4_term_of_r²SCAN-D4": 86.6, "the_D4_term_of_PBE0-D4": 141.3}, "in_rev-vdW-DF2": {"mean_bonds_Å": {"relaxed_crystal": {"Hf–O": 2.075}, "gas": {"Hf–O": 2.076}}, "crystal": {"density_g_per_cm3": 1.55, "short_contacts_between_molecules_Å": {"H···H": 2.27, "O···C": 3.19, "C···H": 2.96, "Hf···C": 4.04}, "lowest_optical_modes_at_Γ_cm-1": "20 22 32 36 37 45 46 47 49 51 52 52", "space_group": "C2/c", "hall_symbol": "-C 2yc", "cell_Å_and_degrees": [9.561, 15.448, 16.978, 90.0, 96.926, 90.0], "fractional_sites": "Hf 0.5000 0.2929 0.7500; O 0.4173 0.1832 0.6788; O 0.3117 0.2698 0.7981; O 0.4285 0.3746 0.6667; N 0.3462 0.0445 0.6557; C 0.2344 0.1305 0.7499; C 0.3353 0.1209 0.6946; C 0.2258 0.2040 0.7960; C 0.6126 0.7120 0.8498; C 0.4637 0.0312 0.6097; C 0.2711 0.9665 0.6755; C 0.7206 0.8417 0.5777; C 0.8531 0.9817 0.5688; C 0.4610 0.3414 0.5317; C 0.8662 0.8847 0.5868; H 0.1606 0.0782 0.7570; H 0.5414 0.6561 0.8461; H 0.5497 0.7708 0.8341; H 0.6614 0.7202 0.9117; H 0.5022 0.0937 0.5908; H 0.4288 0.9908 0.5576; H 0.5516 0.9978 0.6457; H 0.2828 0.9169 0.6305; H 0.1578 0.9781 0.6758; H 0.3136 0.9398 0.7339; H 0.6547 0.8705 0.6198; H 0.7313 0.7721 0.5906; H 0.6666 0.8497 0.5170; H 0.9578 0.0125 0.5775; H 0.7858 0.0134 0.6086; H 0.8076 0.9930 0.5068; H 0.5664 0.3712 0.5393; H 0.4725 0.2720 0.5458; H 0.4160 0.3483 0.4691"}, "gas": {"Hf(C6H10NO2)2(OtBu)2": {"search": "The learned potential OrbMol-v2 relaxed 40 shaken starts, with any groups turned, and no other isomer tried. DFT relaxed the shape that it has in the crystal's start, and the potential's lowest. They ended within 0.3 kJ/mol.", "ligand_atoms_at_bonding_distance": "Hf has 6 O", "dipole_D": 8.87, "symmetry_within_0.3_Å": {"symmetry_number": 2, "is_chiral": true}, "lowest_modes_cm-1": "11 16 17 19 23 26 29 34 34 52 60 60", "structure_Å": "Hf -0.568 0.131 0.454; O 0.812 1.169 -0.888; O 0.667 -1.510 -0.297; O -1.544 -0.109 -1.391; O 1.066 0.219 1.774; O -1.322 1.833 0.995; O -1.678 -1.141 1.407; N 2.243 1.474 -2.616; N 2.476 -2.563 -1.162; C 0.084 0.458 -3.041; C 2.765 -1.115 0.761; C 1.039 1.029 -2.143; C 1.932 -1.715 -0.237; C -1.149 -0.028 -2.624; C 2.280 -0.233 1.719; C -2.151 -0.516 -3.637; C 3.190 0.276 2.805; C 3.168 2.163 -1.727; C 2.577 1.443 -4.031; C 1.615 -3.267 -2.102; C 3.882 -2.933 -1.140; C -1.682 3.764 -0.374; C -2.467 3.661 2.020; C -0.001 3.768 1.505; C -3.352 -2.319 2.638; C -2.449 -3.202 0.456; C -0.975 -3.151 2.501; C -1.366 3.248 1.036; C -2.111 -2.446 1.748; H 0.283 0.455 -4.110; H 3.811 -1.400 0.832; H -1.783 -0.436 -4.668; H -3.080 0.067 -3.536; H -2.408 -1.565 -3.419; H 4.209 -0.124 2.726; H 2.768 0.005 3.786; H 3.223 1.377 2.766; H 2.859 1.993 -0.691; H 3.178 3.250 -1.927; H 4.187 1.771 -1.875; H 3.641 1.688 -4.143; H 1.991 2.175 -4.614; H 2.412 0.442 -4.455; H 0.626 -2.797 -2.099; H 1.510 -4.331 -1.826; H 2.046 -3.209 -3.114; H 4.113 -3.477 -2.065; H 4.128 -3.587 -0.285; H 4.526 -2.042 -1.099; H -1.743 4.864 -0.393; H -2.643 3.351 -0.718; H -0.896 3.442 -1.075; H -2.245 3.260 3.021; H -3.435 3.252 1.693; H -2.551 4.758 2.088; H 0.004 4.868 1.575; H 0.240 3.348 2.495; H 0.782 3.453 0.797; H -4.148 -1.785 2.097; H -3.106 -1.743 3.544; H -3.730 -3.308 2.940; H -1.553 -3.275 -0.180; H -3.226 -2.659 -0.104; H -2.814 -4.219 0.675; H -0.083 -3.216 1.859; H -1.269 -4.169 2.804; H -0.712 -2.577 3.403"}}}, "doubts": ["Some of these results are doubtful; see the notes after them."], "notes_on_the_results": {"doubts": ["Free Hf(C6H10NO2)2(OtBu)2 has 1 mode under 15 cm⁻¹ in size. Unless it's only a group's turning, such a mode swings too far in the harmonic model, and each may overstate the pressure two to four times."]}, "run_times": ["r²SCAN single point on a molecule, to choose its spin, in VASP (67 atoms): 68 s on 32 vCPUs (AMD EPYC).", "rev-vdW-DF2 relaxation of a crystal and its cell in VASP (134 atoms): 2,349 s on 16 vCPUs (AMD EPYC).", "rev-vdW-DF2 force constants of a crystal by finite differences in VASP, 26 runs (402 atoms): 2,300 to 7,661 s each on 32 vCPUs (AMD EPYC, Intel Xeon).", "phonons and free energies from the force constants, in Phonopy (134 atoms): 4 s on 4 vCPUs (AMD EPYC).", "single points on a crystal, up to r²SCAN+rVV10, in VASP (134 atoms): 370 s on 16 vCPUs (AMD EPYC).", "single points on a crystal, up to PBE0, in VASP (134 atoms): 4,226 s on 16 vCPUs (AMD EPYC).", "rev-vdW-DF2 single point on a molecule in its crystal's shape, in VASP (67 atoms): 126 s on 32 vCPUs (AMD EPYC).", "a search of a molecule's shapes, with the learned potential OrbMol-v2 (67 atoms): 382 s on 8 vCPUs (AMD EPYC).", "rev-vdW-DF2 relaxation of a molecule in VASP, 2 runs (67 atoms): 892 to 1,716 s each on 32 vCPUs (AMD EPYC, Intel Xeon).", "rev-vdW-DF2 force constants of a molecule by finite differences in VASP, 8 runs (67 atoms): 990 to 2,715 s each on 32 vCPUs (AMD EPYC, Intel Xeon).", "single points on a molecule, up to r²SCAN+rVV10, in VASP (67 atoms): 446 s on 32 vCPUs (AMD EPYC).", "single points on a molecule, up to PBE0, in VASP (67 atoms): 1,556 s on 32 vCPUs (AMD EPYC)."]}